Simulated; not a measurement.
{"film": "Ni", "face": "Ni(111)", "precursor": "Ni(Me-amd)2", "co_reactants": ["O2", "CH3OH"], "abbreviations": {"HMe-amd": "N,N'-dimethylacetamidine, C4H10N2", "Me-amd": "N,N'-dimethylacetamidinate, C4H9N2"}, "about": "A calculated cycle of thermal atomic layer deposition (ALD), in growth on one face of the film itself, so it says nothing of nucleation on another material. Its values are calculated, and use a measurement only where they say so. The precursor and the process may never have been tried, and volatility wasn't calculated. * marks an adsorbed species, (g) a gas and (s) a solid. Formulas show which atoms are joined, and no multiple bonds.", "caveat": "In rev-vdW-DF2's tests of this slab with Cl, CO and an adatom, a finer k-mesh than the energies' moved an energy of adsorption by up to 0.01 eV (0.8%), a wider cell (where the site was the same) by 0.007 eV (0.4%), and more held layers by 0.01 eV (0.6%), where the percentages are of those energies' mean size. r²SCAN+rVV10 makes the clean slab a stronger magnet than rev-vdW-DF2 does (0.81 μB an atom against 0.65), and can stand apart on it: counted from CH₄ and H₂, it puts a C atom 0.48 eV higher, against at most 0.13 on the pure metals without spin.", "series": ["Thermal ALD on Ni(111) with O2 and then CH3OH, in which the metal's precursor changes", "Thermal ALD on Ni(111) from Ni(Me-amd)2, in which the co-reactant changes", "Thermal ALD from Ni(Me-amd)2 and O2 and then CH3OH, in which the film or its face changes"], "conditions": "Ni(Me-amd)2 at 10 Pa for 2 s, then O2 at 100 Pa for 10 s, then CH3OH at 100 Pa for 10 s, each followed by 5 s in vacuum.", "method": {"slab": "The slab was cut from the crystal at rev-vdW-DF2's lattice (a = 3.497 Å), and is 6.1 Å thick, with its lowest 50% of atoms held. It's a magnet in rev-vdW-DF2, with up to 0.7 μB on an atom, and the learned potentials that proposed its structures take no spin.", "dft": "Plane-wave PAW DFT in our DFT code. Each adsorbed fragment and each step was calculated alone on a slab about 11 to 14 Å wide. Learned potentials proposed poses and paths, and rev-vdW-DF2 gave the structures and the adsorbates' harmonic vibrations. r²SCAN+rVV10, optB88-vdW and RPBE are single points on those. optB88-vdW is close kin to rev-vdW-DF2, so their agreement shows little. RPBE has no dispersion, and can leave a molecule unbound on those structures, which acts as a false barrier to its landing, so its kinetics means little for bulky precursors.", "network": "The steps were listed by rule: the loss of each ligand, the scissions of small fragments, chosen transfers of H and of ligands, and the ways to volatile products. A step outside that list may be faster. A metal complex or silane that any of our cycles doses is taken only in the pose in which it lands, even where a step makes it on the face. Some have a form that is lower by 0.2 to about 2 eV, so such a step can be far too slow. A larger ligand breaks down only by the one or two routes that a rough search with the learned potential PET-MAD found easiest, and takes H in one order. That choice matters: for one Ru precursor, adding other cycles' carbon fragments cut the growth 7 to 600 times, and the precursor's own deposition thousands of times.", "rates": "Harmonic transition-state theory, on the adsorbates' own modes less a saddle's lowest, with those under 50 cm⁻¹ raised to that, and ideal gases with their full entropy. There's no tunnelling, and equivalent paths count once. Diffusion and a molecule's landing in its adsorbed state are assumed to have no barrier. An atom joins or leaves a solid, with no barrier, as a bare adatom. On a flat face a lone one usually lies well above the solid, so the last ligand may leave more easily at a real step or island. A metal atom can also do so with one of the face's O, as at a kink, and in a further run with one halogen. Either can give etching, which may or may not be real. Where DFT's layers of a compound film's own elements, or of Al or Zn, gather into islands, atoms also pass straight between those and the solids, which can speed etching as well as growth, though a step's values are a lone adatom's. Other atoms first have to leave theirs.", "simulation": "Our own mean-field rate equations, with 15 sites a nm² and nothing fitted to measurements, ran from the clean face for up to 100 cycles. Residues can go on building up for thousands, so even a growth that isn't marked as still changing may later fall, or stop. By-products never return, one with a metal, Si or B but no C or H leaves no faster than its vapour pressure in that functional allows (where it isn't also a reactant, and the calculated solids and 100 Pa of O2 can make it up; RPBE's is often many powers of ten above the others', and can give false etching), and the face keeps its structure. In a cycle, residues stay on top and block the face, and a solid that their chemical potentials favour is only noted. The precursor was also run by itself, on the steps that all its cycles on this face share, and once more with its metal's carbides, nitrides, oxides and phosphides free to grow and one atomic layer of the film within reach. Any carbon of its own can also become graphite, with no barrier, in a third such run, and in no other. In those three its own O, and its N except on a nitride, are crowded as its other fragments are. No other solid has a surface of its own, so the model can miss the growth of an oxide that ends a real window. The cycles ended sooner only where they repeated exactly, or were very slow to integrate. Any others are marked as still changing if their deposit varied by over 5% plus 0.005 atoms a nm² in the last 30, unless they swing. A swing's mean can depend on the time steps. Bare foreign adatoms that are under 1e-20 a site name no solid, unless the face also holds islands of them, or bare carbon chains.", "crowding": "A fragment's binding weakens as in DFT's layers of it, or of one with the same two or more atoms other than H, and steeply beyond the densest, which a small cell can make too sharp for a large ligand. Any other, and NH3, is raised by the layer's spreading pressure times its van der Waals footprint, and if it's volatile by at most its binding. Any attraction in DFT's layers is left out, unless single atoms gather into islands. A gas with a calculated vapour pressure counts as volatile above 1e-4 Pa, a sharp switch that can itself start or stop the growth. Only this cycle's own layers lend their curves, so another cycle on this face may crowd the same fragment differently. A molecule that may lie on top of the layer takes almost no room, so one that evaporates slowly can pile up past a layer. A metal complex's saddle is raised as its reactants are, and any other by the mean of its two sides. There are no hydrogen bonds between unlike species, so NH3 and H2O are hindered too much. In 5678 of our rev-vdW-DF2 calculations of a fragment or a saddle in a layer of another, made after this rule was chosen, the mean rise was 0.52 eV, and 0.80 eV by this rule, whose mean error was 0.50 eV (77% of the rises' mean size). 40% of those layers were of O, CO, Cl or F, and 75% on pure metals. A full layer can jam, since a step's products need their whole size in it, which can give a false lack of growth. Growth can be very sensitive to those sizes: making one residue 7% smaller cut one cycle's a hundredfold, and giving fragments that differ only in H their own sizes, in place of one, moved some onsets by over 200 K, in several functionals alike. The model also assumes that H crowds only H, that bare metal atoms crowd only each other, that a co-reactant's own O, N, halogen, Si, B, Al or Zn species crowd only each other (but for O beside a halide or oxide precursor), and that all the rest crowd each other. In DFT's layers those groups do crowd each other. The assumption stands in for a real layer's defects and for reactions on top of it, so the groups' amounts can add up to more than a real face holds. One further run has a single group. Where a layer was calculated in two cells, and its lone fragment binds more strongly in the wider one than in the narrower, that gain is left out, as is any smaller repulsion."}, "checks_against_measurements": ["This model missed our pass mark against published processes (70% of each outcome right, and temperatures within 50 K, better than guessing their median and 75% in order). So did an earlier version, whose cases guided its changes. It ran at its own doses, on flat faces, and is fitted to no case, but wasn't built blind to any. Growth counted, self-limited or not, at any temperature that the paper tried, unless one foreign solid stayed favoured. The figures are rev-vdW-DF2's. Its new cases are too few for a pass. Of 6 processes that grew the metal, it grew it in 3, but all of those are just old cases with one more dose. In 6 that grew an oxide or a nitride, it grew no metal, but nothing else either. For 7 precursors, its temperatures of decomposition were a mean 219 K from the published ones (42% of the absolute temperature; +162 K with its sign), or 120 K (23%; +40 K) if their carbon can become graphite, against 85 K for guessing their median. Many of the published ones are only upper bounds, and one is disputed. On the old cases, which are no test of the changes, it grew the metal in 19 of the 24 that did (RPBE in 4, and rev-vdW-DF2 in 2 if every adsorbate crowds every other), and wrongly in 3 of the 11 that didn't. It was off by 78 K (16%; +58 K) in 18 lowest reported temperatures of growth, against 47 K for guessing, and by 267 K (50%; +255 K) in 8 of decomposition, or 126 K (24%; +37 K) with graphite, against 86 K. Temperatures outside 50 to 650 °C count as those ends, and without graphite 9 of the 15 precursors didn't decompose below 650 °C. Most of the processes that grew the metal burn the ligands of Ru, Rh or Ir, and none confirms the model's growth from a chloride, or of a silicide or an aluminide.", "The model also missed our pass mark on published processes for Co, Cu, Ni, Pt, W and four nitrides, with no silicide or aluminide among them. They were listed beforehand, but the model was then changed after runs on closely related cycles, and a few weren't calculated. In rev-vdW-DF2 it grew the metal in 13 of 15 that did (7 if every adsorbate crowds every other, and 4 in RPBE), though two of those were only a Cu precursor's own decomposition. The count stayed at 13 until more of nitrogen's steps were added, which made it 14, but that came after these results had been seen, so the gain is no test. It grew the metal in just 2 of 12 more that had been set aside as poorer tests. It grew a conducting nitride in 2 of 10 that did, and only from 450 °C. Of 28 that gave an oxide, another nitride or nothing, it wrongly grew the conductor in 11 (4 with that crowding), and nothing in 14. With O₂ or O₃ as the only co-reactant, all 12 processes of Co, Cu, Ni and W really gave oxides, but it gave the metal in 7. It was off by a mean 122 K (23% of the absolute temperature; +89 K with its sign) in 11 lowest reported temperatures of growth, most of all on the nitrides, against 79 K for guessing their median. In 11 temperatures of decomposition, many only bounds and none on Cu or Ni, it was off by 264 K (51%; +264 K), or 135 K (26%; +84 K) with graphite, against 66 K. Those figures count as 650 °C the 2 that didn't grow below that, and the 7 that didn't decompose (1 with graphite).", "Against the tabulated enthalpies of 26 whole reactions of 12 precursors (halides, carbonyls and RuO₄), for each molecule of precursor, the mean absolute error was 1.57 eV (47% of the mean size) in rev-vdW-DF2, 1.59 (47%) in r²SCAN+rVV10, 1.94 (57%) in optB88-vdW and 1.76 (52%) in RPBE. Every one was too far uphill in every method, so the methods' spread doesn't show this error. VASP repeated three of them in all but RPBE, and was a further 0.05 to 0.36 eV uphill (2% to 13% of the error). In rev-vdW-DF2, 93 differences between them of over 0.3 eV (5.1 on average) were 15% off, and 95% had the right sign. So rev-vdW-DF2 missed our pass mark (0.5 eV and 15%). For 3 that burn two precursors' ligands, the mean absolute error was 5.53 eV (8.9% of the mean size) in rev-vdW-DF2, 4.46 (7.1%) in r²SCAN+rVV10, 5.67 (9.1%) in optB88-vdW and 4.88 (7.8%) in RPBE. So rev-vdW-DF2 missed our pass mark (the same).", "Against 15 barriers of small molecules on Ru, Rh, Ir and NiAl, derived from measurements (three are those of functionals that match molecular beams, one of them RPBE), the mean absolute error was 0.41 eV (46% of the mean size) in rev-vdW-DF2, 0.50 (55%) in r²SCAN+rVV10, 0.35 (39%) in optB88-vdW and 0.16 (18%) in RPBE. On average rev-vdW-DF2 put the 7 from the gas 0.56 eV (77%) too low, the 5 splittings on the surface 0.29 eV (31%) too low and the 3 recombinations 0.28 eV (22%) too high. In rev-vdW-DF2, 29 differences between them of over 0.2 eV (0.87 on average) were 58% off, and 86% had the right sign. So rev-vdW-DF2 missed our pass mark (0.2 eV and 25%, with differences under 50% off and 85% right in sign). RPBE met it. Trends between faces are barely tested. No measured case had a halogen, a precursor or a large ligand, or was on Mo or a silicide.", "Against 9 binding energies of H, O and small molecules on Ru, Rh and Ir, derived from measurements, the mean absolute error was 0.33 eV (29% of the mean size) in rev-vdW-DF2, 0.49 (43%) in r²SCAN+rVV10, 0.33 (29%) in optB88-vdW and 0.29 (25%) in RPBE. In rev-vdW-DF2, all of them were too strong. RPBE's error is mostly that of NH₃ and two alkanes, which it binds too weakly or not at all. In rev-vdW-DF2, 7 differences between them of over 0.2 eV (0.61 on average) were 25% off, and 100% had the right sign. So rev-vdW-DF2 missed our pass mark (0.2 eV and 25%, with differences under 50% off and 85% right in sign). Trends between faces are barely tested. No measured case had a halogen, a precursor or a large ligand, or was on Mo or a compound."], "this_network": {"fragments": 93, "steps": {"with a saddle": 177, "with an estimated top": 1}, "layers": 17}, "how_steps_are_given": "Each functional's list is the reaction energy and the barrier (electronic, in eV), and log10 of the rate constant per second at 200, 300 and 400 °C. All are for the bare face, and count from reactants that lie apart, so crowding changes them. A rate is the constant times each reactant's coverage, and a landing's is for one site at its dose's pressure. The bonds and the prefactor are rev-vdW-DF2's, and the prefactor goes with the electronic barrier at 300 °C. The lists of fastest steps rank only scissions, chosen transfers and desorption, and not additions or most other reverse steps, which may be faster.", "cycle": {"simulation": "rev-vdW-DF2's at 275 °C", "outcome": "self-limited growth", "its last cycle's balance for each Ni atom, to two figures, without traces but with side reactions, which an endless supply of gas can make huge": "Ni(Me-amd)2(g) + 10 CH3OH(g) + 6.9 O2(g) → Ni(s) + 6.3 CO2(g) + 0.33 HCHO(g) + 4 HCN(g) + 7.7 CO(g) + 24 H2(g) + 3.5 H2O(g)", "route": "One closed route along that cycle's net flows, for one unit of Ni. Others run beside it, so its net reaction needn't be the balance. On balance this route takes up no CH3OH.", "net": {"reaction": "Ni(Me-amd)2(g) + 4 O2(g) → Ni(s) + 4 CO2(g) + 4 HCN(g) + 7 H2(g)", "electronic energy, and free energy at 200, 300 and 400 °C with each gas at 1 bar, in eV": {"rev-vdW-DF2": [-9.07, -16.86, -18.15, -19.46], "r²SCAN+rVV10": [-7.93, -15.72, -17.01, -18.32], "optB88-vdW": [-9.41, -17.21, -18.5, -19.81], "RPBE": [-10.1, -17.89, -19.19, -20.5]}, "agreement": "The functionals agree on the sign at 300 °C, where they differ by up to 2.18 eV, or 12% of its mean size.", "by_other_methods": {"about": "Enthalpy at 298 K, partly from measurement. The gases and the solid's free atoms are in each method, in Gaussians, with rev-vdW-DF2's vibrations. The atoms condense by their elements' measured enthalpies of sublimation (CRC Handbook, 2000), and a compound forms from its elements in rev-vdW-DF2. It has no spin–orbit coupling, whose lowering of a heavy atom would put deposition further downhill. No rate or simulation uses it. Against the tabulated enthalpies of 12 reductions of gaseous halides and oxides by H₂, the mean absolute error was 0.46 eV (20% of the mean size) in ωB97M-V, 0.55 (23%) in ωB97M(2) and 0.35 (15%) in CCSD(T). So ωB97M-V missed our pass mark (0.5 eV and 15%). On the 26 reactions by which the slabs' methods were checked, the mean absolute error was 0.72 eV (21% of the mean size) in ωB97M-V, 0.85 (25%) in ωB97M(2) and 0.32 (9.4%) in CCSD(T). On the 3 that burn ligands, the mean absolute error was 1.68 eV (2.7% of the mean size) in ωB97M-V, 1.68 (2.7%) in ωB97M(2) and 0.32 (2.1%) in CCSD(T) (on the 1 that gave a value). No scored case had Rh or Ir. The double hybrid ωB97M(2) can break down on Ni and Co complexes: it gives 4.0 eV for Ni(CO)4 → Ni + 4 CO, over twice CCSD(T)'s 1.9. No scored case had Co.", "enthalpy_at_25_°C_eV": {"CCSD(T)": -11.97, "ωB97M-V": -11.61, "ωB97M(2)": -11.19}}}, "doses": [{"dose": "Ni(Me-amd)2", "sum": "Ni(Me-amd)2(g) → Ni(s) + 2 CNC(CH2)NC* + 7 H2(g)", "steps": [{"step": "Ni(Me-amd)2(g) → Ni(Me-amd)2*", "rev-vdW-DF2": [-3.37, 0.0, 3.7, 3.7, 3.7], "r²SCAN+rVV10": [-3.81, 0.0, 3.7, 3.7, 3.7], "optB88-vdW": [-3.37, 0.0, 3.7, 3.7, 3.7], "RPBE": [0.29, 0.29, -11.0, -10.4, -9.9]}, {"step": "Ni(Me-amd)2* → Ni(CH3NC(CH3)NCH2)(Me-amd)* + H*", "rev-vdW-DF2": [-0.22, 0.6, 8.1, 9.0, 9.6], "r²SCAN+rVV10": [-0.15, 0.65, 7.5, 8.5, 9.2], "optB88-vdW": [-0.14, 0.7, 7.0, 8.1, 8.9], "RPBE": [-0.05, 0.75, 6.5, 7.7, 8.5], "bonds_at_the_saddle": "C–H 1.52 Å", "log10_prefactor": 14.3}, {"step": "Ni(CH3NC(CH3)NCH2)(Me-amd)* → Ni(Me-amd)* + CH3NC(CH3)NCH2*", "note": "Its top is the highest of several saddles.", "rev-vdW-DF2": [0.31, 0.99, 4.6, 6.4, 7.7], "r²SCAN+rVV10": [0.08, 0.76, 7.0, 8.5, 9.5], "optB88-vdW": [0.18, 0.97, 4.9, 6.7, 7.9], "RPBE": [-0.65, 0.55, 9.3, 10.3, 11.1], "bonds_at_the_saddle": "Ni–N 2.63 Å", "log10_prefactor": 15.2}, {"step": "Ni(Me-amd)* → Ni* + Me-amd*", "rev-vdW-DF2": [0.19, 0.41, 8.8, 9.5, 10.0], "r²SCAN+rVV10": [0.18, 0.51, 7.7, 8.6, 9.3], "optB88-vdW": [0.21, 0.4, 8.9, 9.6, 10.1], "RPBE": [0.19, 0.33, 9.6, 10.2, 10.6], "bonds_at_the_saddle": "Ni–N 3.47 Å", "log10_prefactor": 13.1}, {"step": "Me-amd* → CH3NC(CH3)NCH2* + H*", "rev-vdW-DF2": [-0.19, 0.55, 8.7, 9.5, 10.1], "r²SCAN+rVV10": [-0.1, 0.64, 7.8, 8.7, 9.4], "optB88-vdW": [-0.12, 0.65, 7.6, 8.6, 9.3], "RPBE": [-0.04, 0.69, 7.3, 8.3, 9.1], "bonds_at_the_saddle": "C–H 1.52 Å", "log10_prefactor": 14.4}, {"step": "CH3NC(CH3)NCH2* → CH3NC(CH3)NCH* + H*", "times": "2", "rev-vdW-DF2": [-0.09, 0.57, 8.6, 9.4, 10.0], "r²SCAN+rVV10": [-0.03, 0.6, 8.2, 9.1, 9.8], "optB88-vdW": [0.01, 0.68, 7.4, 8.5, 9.2], "RPBE": [0.04, 0.68, 7.4, 8.5, 9.2], "bonds_at_the_saddle": "C–H 1.62 Å", "log10_prefactor": 14.4}, {"step": "CH3NC(CH3)NCH* → CH3NC(CH3)NC* + H*", "times": "2", "rev-vdW-DF2": [-0.38, 0.49, 9.2, 9.9, 10.4], "r²SCAN+rVV10": [-0.22, 0.64, 7.6, 8.6, 9.3], "optB88-vdW": [-0.38, 0.5, 9.0, 9.8, 10.3], "RPBE": [-0.53, 0.31, 11.1, 11.5, 11.7], "bonds_at_the_saddle": "C–H 1.45 Å", "log10_prefactor": 14.2}, {"step": "CH3NC(CH3)NC* → CH2NC(CH3)NC* + H*", "times": "2", "rev-vdW-DF2": [0.06, 0.78, 5.8, 6.9, 7.8], "r²SCAN+rVV10": [0.16, 0.83, 5.2, 6.5, 7.4], "optB88-vdW": [0.13, 0.89, 4.6, 6.0, 6.9], "RPBE": [0.33, 1.03, 3.2, 4.8, 5.9], "bonds_at_the_saddle": "C–H 1.54 Å", "log10_prefactor": 13.8}, {"step": "CH2NC(CH3)NC* → CHNC(CH3)NC* + H*", "times": "2", "rev-vdW-DF2": [-0.18, 0.5, 9.0, 9.7, 10.2], "r²SCAN+rVV10": [-0.24, 0.44, 9.7, 10.3, 10.7], "optB88-vdW": [-0.07, 0.62, 7.7, 8.7, 9.4], "RPBE": [-0.06, 0.67, 7.2, 8.3, 9.0], "bonds_at_the_saddle": "C–H 1.64 Å", "log10_prefactor": 14.1}, {"step": "CHNC(CH3)NC* → CNC(CH3)NC* + H*", "times": "2", "rev-vdW-DF2": [-0.72, 0.18, 13.0, 13.1, 13.1], "r²SCAN+rVV10": [-0.7, 0.17, 13.0, 13.1, 13.1], "optB88-vdW": [-0.7, 0.22, 12.5, 12.8, 12.9], "RPBE": [-0.85, 0.03, 13.0, 13.1, 13.1], "bonds_at_the_saddle": "C–H 1.44 Å", "log10_prefactor": 14.6}, {"step": "Ni* → Ni(s)", "reaction_energy_eV": {"rev-vdW-DF2": -1.17, "r²SCAN+rVV10": -1.26, "optB88-vdW": -1.11, "RPBE": -1.05}}, {"step": "2 H* → H2*, with no saddle by assumption", "times": "7", "note": "Many starts of H2* fell apart as they relaxed on the learned potential PET-MAD, so the simulation lets it split and rejoin with no saddle, beside any path that has one. DFT didn't test that.", "reaction_energy_eV": {"rev-vdW-DF2": 0.82, "r²SCAN+rVV10": 0.85, "optB88-vdW": 0.79, "RPBE": 0.76}}, {"step": "H2* → H2(g)", "times": "7", "rev-vdW-DF2": [0.26, 0.26, 11.8, 12.2, 12.4], "r²SCAN+rVV10": [0.35, 0.35, 10.9, 11.4, 11.7], "optB88-vdW": [0.2, 0.2, 12.5, 12.7, 12.9], "RPBE": [0.0, 0.0, 13.0, 13.1, 13.1], "log10_prefactor": 14.4}, {"step": "CNC(CH3)NC* + O* → CNC(CH2)NC* + OH*", "times": "2", "rev-vdW-DF2": [0.86, 1.38, -1.0, 1.3, 2.9], "r²SCAN+rVV10": [0.67, 1.25, 0.3, 2.4, 3.9], "optB88-vdW": [0.84, 1.4, -1.2, 1.1, 2.8], "RPBE": [0.94, 1.68, -4.2, -1.4, 0.7], "bonds_at_the_saddle": "C–H 1.49 Å, H–O 1.20 Å", "log10_prefactor": 13.4}, {"step": "OH* → H* + O*", "times": "2", "rev-vdW-DF2": [-0.22, 1.03, 4.0, 5.6, 6.8], "r²SCAN+rVV10": [-0.03, 1.27, 1.5, 3.6, 5.0], "optB88-vdW": [-0.19, 1.09, 3.4, 5.1, 6.3], "RPBE": [-0.18, 1.05, 3.9, 5.5, 6.7], "bonds_at_the_saddle": "O–H 1.32 Å", "log10_prefactor": 14.7}]}, {"dose": "O2", "sum": "2 CNC(CH2)NC* + 4 O2(g) → 4 CO2(g) + 4 HCN(g)", "steps": [{"step": "O2(g) → O2*", "times": "4", "rev-vdW-DF2": [-1.67, 0.0, 5.2, 5.1, 5.1], "r²SCAN+rVV10": [-1.82, 0.0, 5.2, 5.1, 5.1], "optB88-vdW": [-1.73, 0.0, 5.2, 5.1, 5.1], "RPBE": [-0.91, 0.0, 5.2, 5.1, 5.1]}, {"step": "O2* → 2 O*, with no saddle by assumption", "times": "4", "note": "Many starts of O2* fell apart as they relaxed on the learned potential PET-MAD, so the simulation lets it split and rejoin with no saddle, beside any path that has one. DFT didn't test that.", "reaction_energy_eV": {"rev-vdW-DF2": -3.28, "r²SCAN+rVV10": -3.46, "optB88-vdW": -3.27, "RPBE": -3.09}}, {"step": "CNC(CH3)(O)NC* → CH3C(O)NC* + CN*", "times": "2", "rev-vdW-DF2": [-0.75, 0.03, 12.8, 12.9, 12.9], "r²SCAN+rVV10": [-0.91, 0.02, 12.9, 13.0, 13.0], "optB88-vdW": [-0.74, 0.01, 13.0, 13.0, 13.1], "RPBE": [-0.84, 0.0, 13.0, 13.1, 13.1], "bonds_at_the_saddle": "C–N 1.74 Å", "log10_prefactor": 13.2}, {"step": "CH3C(O)NC* + O* → CH2C(O)NC* + OH*", "times": "2", "rev-vdW-DF2": [0.93, 1.25, 0.4, 2.4, 3.9], "r²SCAN+rVV10": [0.59, 1.13, 1.6, 3.4, 4.7], "optB88-vdW": [1.0, 1.26, 0.3, 2.3, 3.8], "RPBE": [1.43, 1.51, -2.5, 0.1, 1.9], "bonds_at_the_saddle": "C–H 1.60 Å, H–O 1.11 Å", "log10_prefactor": 13.4}, {"step": "CNC(CH2)NC* + OH* → CNC(CH3)NC* + O*", "times": "2", "rev-vdW-DF2": [-0.86, 0.52, 7.7, 8.5, 9.0], "r²SCAN+rVV10": [-0.67, 0.59, 7.0, 7.9, 8.5], "optB88-vdW": [-0.84, 0.56, 7.3, 8.1, 8.6], "RPBE": [-0.94, 0.74, 5.4, 6.5, 7.3], "bonds_at_the_saddle": "C–H 1.49 Å, H–O 1.20 Å", "log10_prefactor": 13.0}, {"step": "CNC(CH3)NC* + O* → CNC(CH3)(O)NC*", "times": "2", "rev-vdW-DF2": [1.42, 1.57, -4.1, -1.2, 0.8], "r²SCAN+rVV10": [1.32, 1.46, -2.9, -0.2, 1.7], "optB88-vdW": [1.38, 1.57, -4.1, -1.2, 0.8], "RPBE": [1.51, 1.89, -7.5, -4.0, -1.6], "bonds_at_the_saddle": "C–O 1.76 Å", "log10_prefactor": 12.6}, {"step": "CH2C(O)NC* → CH2CO* + CN*", "times": "2", "rev-vdW-DF2": [-0.09, 0.55, 8.7, 9.6, 10.3], "r²SCAN+rVV10": [-0.23, 0.66, 7.5, 8.7, 9.5], "optB88-vdW": [-0.04, 0.56, 8.6, 9.6, 10.3], "RPBE": [-0.03, 0.46, 9.7, 10.5, 11.0], "bonds_at_the_saddle": "N–C 1.97 Å", "log10_prefactor": 14.5}, {"step": "CH2CO* → CO* + CH2*", "times": "2", "rev-vdW-DF2": [-0.88, 0.31, 10.5, 11.0, 11.4], "r²SCAN+rVV10": [-0.68, 0.43, 9.3, 10.0, 10.5], "optB88-vdW": [-0.85, 0.35, 10.2, 10.7, 11.1], "RPBE": [-0.93, 0.26, 11.1, 11.5, 11.8], "bonds_at_the_saddle": "C–C 1.73 Å", "log10_prefactor": 13.8}, {"step": "CH2* → CH* + H*", "times": "2", "rev-vdW-DF2": [-0.38, 0.29, 10.8, 11.2, 11.5], "r²SCAN+rVV10": [-0.29, 0.35, 10.0, 10.6, 11.0], "optB88-vdW": [-0.36, 0.31, 10.5, 10.9, 11.3], "RPBE": [-0.33, 0.32, 10.4, 10.9, 11.3], "bonds_at_the_saddle": "C–H 1.67 Å", "log10_prefactor": 13.7}, {"step": "CH* + O* → HCO*", "times": "2", "rev-vdW-DF2": [0.52, 1.46, -2.2, 0.5, 2.4], "r²SCAN+rVV10": [0.6, 1.5, -2.7, 0.2, 2.1], "optB88-vdW": [0.49, 1.47, -2.3, 0.4, 2.4], "RPBE": [0.38, 1.47, -2.3, 0.5, 2.4], "bonds_at_the_saddle": "C–O 1.78 Å", "log10_prefactor": 13.4}, {"step": "HCO* → CO* + H*", "times": "2", "rev-vdW-DF2": [-1.26, 0.21, 11.3, 11.7, 11.9], "r²SCAN+rVV10": [-1.22, 0.16, 11.8, 12.1, 12.2], "optB88-vdW": [-1.21, 0.25, 10.9, 11.3, 11.6], "RPBE": [-1.31, 0.22, 11.2, 11.6, 11.8], "bonds_at_the_saddle": "C–H 1.17 Å", "log10_prefactor": 13.5}, {"step": "CN* + H* → HCN*", "times": "4", "rev-vdW-DF2": [-0.07, 1.0, 3.3, 5.2, 6.5], "r²SCAN+rVV10": [0.06, 1.1, 2.3, 4.3, 5.7], "optB88-vdW": [-0.07, 1.02, 3.1, 5.0, 6.3], "RPBE": [-0.09, 1.0, 3.3, 5.2, 6.5], "bonds_at_the_saddle": "C–H 1.66 Å", "log10_prefactor": 13.9}, {"step": "HCN* → HCN(g)", "times": "4", "rev-vdW-DF2": [1.7, 1.7, -0.9, 2.2, 4.3], "r²SCAN+rVV10": [1.92, 1.92, -3.2, 0.3, 2.7], "optB88-vdW": [1.55, 1.55, 0.7, 3.5, 5.4], "RPBE": [0.83, 0.83, 8.3, 9.8, 10.8], "log10_prefactor": 17.1}, {"step": "CO* + O* → CO2*", "times": "4", "rev-vdW-DF2": [1.13, 1.62, -3.8, -0.8, 1.4], "r²SCAN+rVV10": [1.22, 1.52, -2.7, 0.1, 2.1], "optB88-vdW": [1.07, 1.62, -3.7, -0.7, 1.4], "RPBE": [0.49, 1.59, -3.4, -0.5, 1.6], "bonds_at_the_saddle": "O–C 1.59 Å", "log10_prefactor": 13.5}, {"step": "CO2* → CO2(g)", "times": "4", "rev-vdW-DF2": [0.15, 0.15, 12.5, 12.6, 12.7], "r²SCAN+rVV10": [0.22, 0.22, 11.8, 12.0, 12.2], "optB88-vdW": [0.21, 0.21, 11.9, 12.1, 12.3], "RPBE": [-0.08, 0.0, 13.0, 13.1, 13.1], "log10_prefactor": 14.0}]}]}, "competing_reactions": {"fastest_steps_of_each_reactant_and_ligand": {"Ni(Me-amd)2*": [{"step": "Ni(Me-amd)2* → Ni(CH3NC(CH3)NCH2)(Me-amd)* + H*", "values": "as above"}, {"step": "Ni(Me-amd)2* → Ni(Me-amd)* + Me-amd*", "rev-vdW-DF2": [0.27, 0.94, 5.5, 7.3, 8.5], "r²SCAN+rVV10": [0.03, 0.78, 7.2, 8.7, 9.7], "optB88-vdW": [0.16, 0.85, 6.5, 8.1, 9.2], "RPBE": [-0.67, 0.32, 12.1, 12.7, 13.1], "bonds_at_the_saddle": "Ni–N 2.97 Å", "log10_prefactor": 15.6}, {"step": "Ni(Me-amd)2* + O* → Ni(CH3NC(CH3)NCH2)(Me-amd)* + OH*", "rev-vdW-DF2": [0.0, 1.1, 2.9, 4.7, 6.0], "r²SCAN+rVV10": [-0.11, 1.01, 3.8, 5.5, 6.7], "optB88-vdW": [0.04, 1.13, 2.5, 4.4, 5.7], "RPBE": [0.13, 1.23, 1.5, 3.6, 5.0], "bonds_at_the_saddle": "C–H 1.63 Å, H–O 1.07 Å", "log10_prefactor": 14.4}, {"step": "Ni(Me-amd)2* → Ni(Me-amd)2(g)", "rev-vdW-DF2": [3.37, 3.37, -11.2, -5.0, -0.6], "r²SCAN+rVV10": [3.81, 3.81, -15.9, -8.9, -4.0], "optB88-vdW": [3.37, 3.37, -11.2, -5.0, -0.7], "RPBE": [-0.29, 0.0, 13.0, 13.1, 13.1], "log10_prefactor": 24.6}], "O2*": [{"step": "O2* → 2 O*", "rev-vdW-DF2": [-3.28, 0.04, 12.4, 12.4, 12.5], "r²SCAN+rVV10": [-3.46, 0.01, 12.7, 12.7, 12.7], "optB88-vdW": [-3.27, 0.04, 12.3, 12.4, 12.4], "RPBE": [-3.09, 0.07, 12.0, 12.1, 12.2], "bonds_at_the_saddle": "O–O 1.51 Å", "log10_prefactor": 12.7}, {"step": "O2* → O2(g)", "rev-vdW-DF2": [1.67, 1.67, -0.8, 2.2, 4.2], "r²SCAN+rVV10": [1.82, 1.82, -2.5, 0.8, 3.1], "optB88-vdW": [1.73, 1.73, -1.4, 1.7, 3.8], "RPBE": [0.91, 0.91, 7.3, 8.9, 10.0], "log10_prefactor": 16.9}], "CH3OH*": [{"step": "CH3OH* → CH3OH(g)", "rev-vdW-DF2": [0.58, 0.58, 10.4, 11.3, 11.9], "r²SCAN+rVV10": [0.75, 0.75, 8.6, 9.8, 10.6], "optB88-vdW": [0.63, 0.63, 9.8, 10.8, 11.5], "RPBE": [0.0, 0.0, 13.0, 13.1, 13.1], "log10_prefactor": 16.4}, {"step": "Me-amd* + CH3OH* → HMe-amd* + CH3O*", "rev-vdW-DF2": [-0.31, 0.2, 10.3, 10.4, 10.4], "r²SCAN+rVV10": [-0.36, 0.36, 8.6, 8.9, 9.2], "optB88-vdW": [-0.27, 0.23, 10.0, 10.1, 10.2], "RPBE": [0.16, 0.66, 5.4, 6.3, 7.0], "bonds_at_the_saddle": "O–H 1.25 Å, N–H 1.26 Å", "log10_prefactor": 12.1}, {"step": "CH3OH* → CH2OH* + H*", "rev-vdW-DF2": [0.05, 0.81, 5.7, 6.9, 7.7], "r²SCAN+rVV10": [0.02, 0.98, 3.8, 5.4, 6.5], "optB88-vdW": [0.19, 0.91, 4.6, 6.0, 7.0], "RPBE": [0.42, 0.93, 4.5, 5.9, 6.9], "bonds_at_the_saddle": "C–H 1.56 Å", "log10_prefactor": 14.0}], "Me-amd*": [{"step": "Me-amd* + CH3OH* → HMe-amd* + CH3O*", "values": "as above"}, {"step": "Me-amd* → CH3NC(CH3)NCH2* + H*", "values": "as above"}, {"step": "Me-amd* + O* → CH3NC(CH3)NCH2* + OH*", "rev-vdW-DF2": [0.03, 1.16, 1.2, 3.1, 4.4], "r²SCAN+rVV10": [-0.07, 1.2, 0.9, 2.8, 4.1], "optB88-vdW": [0.07, 1.23, 0.5, 2.5, 3.9], "RPBE": [0.14, 1.5, -2.4, 0.1, 1.9], "bonds_at_the_saddle": "C–H 1.44 Å, H–O 1.17 Å", "log10_prefactor": 13.3}]}, "the_precursor_alone": {"about": "One dose and purge of the precursor on the clean face at 400 °C, in rev-vdW-DF2's simulation.", "gases_given_off_less_taken_up_per_nm2": {"H2(g)": 17, "HCN(g)": 9.5, "Ni(Me-amd)2(g)": -2.4, "C2H2(g)": 0.02}, "left_on_each_nm2": {"C2*": 4.7, "C*": 0.093}, "one_of_its_routes": "Ni(Me-amd)2(g) → Ni(s) + 4 HCN(g) + 7 H2(g) + 2 C2*", "steps": [{"step": "Ni(Me-amd)2(g) → Ni(Me-amd)2*", "values": "as above"}, {"step": "Ni(Me-amd)2* → Ni(CH3NC(CH3)NCH2)(Me-amd)* + H*", "values": "as above"}, {"step": "Ni(CH3NC(CH3)NCH2)(Me-amd)* → Ni(Me-amd)* + CH3NC(CH3)NCH2*", "values": "as above"}, {"step": "Ni(Me-amd)* → Ni* + Me-amd*", "values": "as above"}, {"step": "Me-amd* → CH3NC(CH3)NCH2* + H*", "values": "as above"}, {"step": "CH3NC(CH3)NCH2* → CH3NC(CH3)NCH* + H*", "times": "2", "values": "as above"}, {"step": "CH3NC(CH3)NCH* → CH3NC(CH3)NC* + H*", "times": "2", "values": "as above"}, {"step": "CH3NC(CH3)NC* → CH2NC(CH3)NC* + H*", "times": "2", "values": "as above"}, {"step": "CH2NC(CH3)NC* → CHNC(CH3)NC* + H*", "times": "2", "values": "as above"}, {"step": "CHNC(CH3)NC* → CNC(CH3)NC* + H*", "times": "2", "values": "as above"}, {"step": "CNC(CH3)NC* → CNC(CH2)NC* + H*", "times": "2", "rev-vdW-DF2": [0.64, 1.73, -4.0, -1.2, 0.9], "r²SCAN+rVV10": [0.63, 1.79, -4.7, -1.7, 0.4], "optB88-vdW": [0.65, 1.74, -4.2, -1.3, 0.8], "RPBE": [0.76, 2.08, -7.8, -4.3, -1.8], "bonds_at_the_saddle": "C–H 1.83 Å", "log10_prefactor": 14.0}, {"step": "CNC(CH2)NC* → CH2CNC* + CN*", "times": "2", "rev-vdW-DF2": [0.76, 1.44, -1.5, 1.1, 2.8], "r²SCAN+rVV10": [0.4, 1.38, -0.8, 1.6, 3.3], "optB88-vdW": [0.84, 1.5, -2.1, 0.6, 2.4], "RPBE": [1.3, 1.95, -6.9, -3.4, -0.9], "bonds_at_the_saddle": "C–N 1.92 Å", "log10_prefactor": 13.8}, {"step": "CH2CNC* → CH2C* + CN*", "times": "2", "rev-vdW-DF2": [-0.59, 0.42, 9.3, 10.0, 10.6], "r²SCAN+rVV10": [-0.79, 0.41, 9.4, 10.2, 10.7], "optB88-vdW": [-0.61, 0.4, 9.5, 10.2, 10.7], "RPBE": [-0.59, 0.4, 9.5, 10.3, 10.8], "bonds_at_the_saddle": "N–C 1.84 Å", "log10_prefactor": 13.7}, {"step": "CH2C* → CHC* + H*", "times": "2", "rev-vdW-DF2": [-0.03, 0.84, 5.4, 6.7, 7.6], "r²SCAN+rVV10": [-0.11, 0.75, 6.3, 7.5, 8.3], "optB88-vdW": [0.08, 0.96, 4.1, 5.6, 6.7], "RPBE": [0.16, 1.01, 3.6, 5.2, 6.4], "bonds_at_the_saddle": "C–H 1.34 Å", "log10_prefactor": 14.1}, {"step": "CHC* → C2* + H*", "times": "2", "rev-vdW-DF2": [0.51, 1.3, 1.0, 3.1, 4.7], "r²SCAN+rVV10": [0.42, 1.28, 1.2, 3.3, 4.8], "optB88-vdW": [0.53, 1.35, 0.4, 2.6, 4.2], "RPBE": [0.57, 1.35, 0.4, 2.7, 4.3], "bonds_at_the_saddle": "C–H 1.46 Å", "log10_prefactor": 14.5}, {"step": "CN* + H* → HCN*", "times": "4", "values": "as above"}, {"step": "HCN* → HCN(g)", "times": "4", "values": "as above"}, {"step": "2 H* → H2*, with no saddle by assumption", "times": "7", "values": "as above"}, {"step": "H2* → H2(g)", "times": "7", "values": "as above"}, {"step": "Ni* → Ni(s)", "values": "as above"}]}, "by_thermodynamics": {"about": "Each reactant's most favourable overall reaction by itself or with the film, whatever its rate, among the calculated solids and this network's gases, by rev-vdW-DF2's free energy at 300 °C.", "Ni(Me-amd)2": {"reaction": "Ni(Me-amd)2(g) → Ni(s) + 7/2 C(s) + 2 N2(g) + 9/2 CH4(g)", "electronic energy, and free energy at 200, 300 and 400 °C with each gas at 1 bar, in eV": {"rev-vdW-DF2": [-3.62, -7.42, -8.11, -8.79], "r²SCAN+rVV10": [-3.66, -7.45, -8.15, -8.83], "optB88-vdW": [-3.75, -7.54, -8.24, -8.92], "RPBE": [-4.39, -8.19, -8.88, -9.56]}, "agreement": "The functionals agree on the sign at 300 °C, where they differ by up to 0.77 eV, or 9% of its mean size."}, "O2": {"reaction": "2 Ni(s) + O2(g) → 2 NiO(s)", "electronic energy, and free energy at 200, 300 and 400 °C with each gas at 1 bar, in eV": {"rev-vdW-DF2": [-2.99, -2.14, -1.96, -1.79], "r²SCAN+rVV10": [-5.02, -4.16, -3.99, -3.82], "optB88-vdW": [-3.4, -2.54, -2.37, -2.2], "RPBE": [-2.08, -1.22, -1.05, -0.88]}, "agreement": "The functionals agree on the sign at 300 °C, where they differ by up to 2.94 eV, or 126% of its mean size."}, "CH3OH": {"reaction": "CH3OH(g) → 1/4 CO2(g) + 3/4 CH4(g) + 1/2 H2O(g)", "electronic energy, and free energy at 200, 300 and 400 °C with each gas at 1 bar, in eV": {"rev-vdW-DF2": [-0.68, -0.99, -1.04, -1.09], "r²SCAN+rVV10": [-0.7, -1.01, -1.06, -1.11], "optB88-vdW": [-0.68, -0.99, -1.04, -1.1], "RPBE": [-0.78, -1.09, -1.15, -1.2]}, "agreement": "The functionals agree on the sign at 300 °C, where they differ by up to 0.11 eV, or 10% of its mean size."}}, "decomposition_in_the_gas": {"method": "Single points in Gaussian bases in our DFT code, on PBE0-D3(BJ) structures, for the single steps that a search with the learned potential OrbMol-v2 found likeliest. Saddles have transition-state theory's rates, and bonds that break without one a ceiling, from rejoining at every collision. The rates are for 10 Pa of the vapour in 100 Pa of N2, and are forward ones alone, so less is lost where the products rejoin. Surfaces, chains and routes of several steps aren't counted, and can be far faster. Against 5 measured rates of silanes' and aluminium alkyls' eliminations at high pressure, the rates were off by a mean factor of 18.1 in ωB97M-V, 19.8 in PBE0-D3(BJ) and 86.0 in r²SCAN-D4. As free-energy barriers, in ωB97M-V, 8 differences between them of over 0.2 eV (0.68 on average) were 29% off, and 100% had the right sign. So ωB97M-V missed our pass mark (tenfold, with differences under 50% off and 85% right in sign). No transition metal's rate was checked, nor the slowing at low pressure. These rates aren't in the simulation.", "Ni(Me-amd)2": {"fastest_at_400_°C": "Ni(Me-amd)2 → NiH(Me-amd) + CH3NC(CH3)NCH2", "doubts": ["Some of these results are doubtful; see the notes after them."], "log10 of a ceiling on the calculated channels' forward rate per second at 200, 300 and 400 °C": {"ωB97M-V": [-7.4, -2.3, 1.3], "PBE0-D3(BJ)": [-8.8, -3.4, 0.4], "r²SCAN-D4": [-7.5, -3.5, -0.3], "ωB97M(2)": [-10.5, -4.7, -1.8], "CCSD(T)": [-9.3, -5.1, -1.8]}, "notes_on_the_results": {"doubts": ["The fastest channel, Ni(Me-amd)2 → NiH(Me-amd) + CH3NC(CH3)NCH2, needs a change of spin, so its real rate may be lower by many powers of ten.", "ωB97M-V's energy of Ni(Me-amd)2 → NiH(Me-amd) + CH3NC(CH3)NCH2 is 43 kJ/mol below CCSD(T)'s 326 (both electronic), so the main value is unsure.", "The energy of Ni(Me-amd)2 → NiH(Me-amd) + CH3NC(CH3)NCH2 by ωB97M(2) lies 43 kJ/mol outside the other functionals' 283 to 305 (all electronic). Either side may be wrong."]}}, "O2": {"fastest_at_400_°C": "O2 → 2 O", "log10 of a ceiling on the calculated channels' forward rate per second at 200, 300 and 400 °C": {"ωB97M-V": [-48.3, -38.7, -32.0], "PBE0-D3(BJ)": [-49.1, -39.4, -32.5], "r²SCAN-D4": [-51.4, -41.2, -34.1], "ωB97M(2)": [-47.9, -38.4, -31.7], "CCSD(T)": [-45.8, -36.6, -30.2]}}, "CH3OH": {"fastest_at_400_°C": "CH3OH → CH3 + OH", "log10 of a ceiling on the calculated channels' forward rate per second at 200, 300 and 400 °C": {"ωB97M-V": [-27.2, -20.1, -15.0], "PBE0-D3(BJ)": [-26.3, -19.3, -14.4], "r²SCAN-D4": [-24.5, -17.9, -13.2], "ωB97M(2)": [-27.5, -20.3, -15.2], "CCSD(T)": [-26.8, -19.7, -14.8]}}}}, "simulated_growth": {"about": "Simulated every 25 °C. Growth is the metal's atoms a nm² in the last cycle, and counts from 0.15. It's unlimited, as in chemical vapour deposition, if it's over 30 or if a dose of the precursor by itself still deposits over a quarter as much after 200 to 1,900 s of it, on the shared steps, which lack any traps or routes that this cycle's add. That deposit may then still be changing, by tenfold or more. What one reactant deposits otherwise is named at about that share, and etching is a net loss of the metal. Such rates assume an endless supply of gas. Self-limited growth needn't be saturated, since the cycle may clear the residues that stop a reactant by itself. A window is where growth is self-limited, the metal's share of the deposit is within 9 at.% of the film's, the precursor doesn't go on depositing with its residues, and no foreign solid is named. One is named only if it's favoured at the end of every dose (in unlimited growth, of the precursor's), among the elements and the incomplete set of compounds, nearly all binary, that were calculated. The face also has to hold over one atom a nm² of each of its foreign elements, even if only in whole ligands, so a solid may be favoured within a window too. Of several, the one that gains most for each of its atoms is named, though another may be more stable. All four functionals put every checked deposition from a halide, a carbonyl or RuO4 too far uphill, by about half of its enthalpy's mean size, so a lack of growth, or etching, may be false even where they agree.", "doubt": "With no Hubbard U, rev-vdW-DF2 forms NiO from its elements with a static energy of -1.50 eV, 40% less in size than r²SCAN+rVV10's -2.51, so it may miss an oxide. The precursor's carbon has no sink in the model's main runs, so any that stays shuts the face, and limits the growth by assumption. A lack of deposition by the precursor alone, or a window's upper end, is therefore no sign that it's stable. In the other limit, if its carbon can also become graphite with no barrier, which may be too easy, the precursor alone first goes on depositing at 300 °C in rev-vdW-DF2. Only bare C atoms and chains become graphite, so any other fragments can jam the face, and delay that by over 100 K. NiO leaves as fast as its vapour pressure in the model allows at 550 to 650 °C in RPBE. That rate is an upper bound, and the pressure can be several powers of ten off, so any etching, onset or end of growth there is unsure. Near or below the simulated amounts of CN* and O*, DFT's layers rebuild the face or react, so their saturation is unsure, and a real face may go on reacting. Whether rev-vdW-DF2 has a window rests on which adsorbates are assumed to crowd each other.", "rev-vdW-DF2": {"outcomes": {"50 to 125 °C": "no growth of Ni, with solid NiO favoured", "150 to 650 °C": "self-limited growth"}, "°C": [100, 150, 200, 250, 300, 350, 400], "Ni in a cycle": [0, 1.9, 2.0, 1.4, 1.5, 1.7, 1.5], "Ni from the precursor alone, with no sink for its carbon": [0, 0, 0, 0, 0, 0, 0], "Ni from the precursor alone, if its residues can form solids, and its carbon graphite, with no barrier": [0, 0, 0, 0.014, 0.46, 2.5, 13], "C left in broken ligands by its first dose": [12, 12, 12, 12, 11, 7.5, 9.5], "at_125_°C_where_the_cycles_give_no_growth": {"left_on_each_nm2": {"O*": 10, "NiO(Me-amd)*": 1.6, "CN*": 1.5}}}, "r²SCAN+rVV10": {"outcomes": {"50 to 175 °C": "no growth of Ni, with solid NiO favoured", "200 to 225 °C": "no growth of Ni, with solid C favoured", "250 to 275 °C": "no growth of Ni, with solid NiO favoured", "300 to 400 °C": "self-limited growth", "425 to 650 °C": "no growth of Ni"}, "°C": [100, 150, 200, 250, 300, 350, 400], "Ni in a cycle": [0, 0, 0, 0, 1.6, 1.3, 0.21], "Ni from the precursor alone, with no sink for its carbon": [0, 0, 0, 0, 0, 0, 0], "Ni from the precursor alone, if its residues can form solids, and its carbon graphite, with no barrier": [0, 0, 0, 0.0083, 0.18, 1.8, 8.4], "C left in broken ligands by its first dose": [15, 15, 15, 14, 12, 9.0, 9.4], "at_275_°C_where_the_cycles_give_no_growth": {"left_on_each_nm2": {"O*": 9.5, "CN*": 6.6}}}, "optB88-vdW": {"outcomes": {"50 to 125 °C": "no growth of Ni, with solid NiO favoured", "150 °C": "self-limited growth, with solid NiO favoured", "175 to 650 °C": "self-limited growth"}, "°C": [100, 150, 200, 250, 300, 350, 400], "Ni in a cycle": [0, 1.0, 1.5, 1.5, 1.5, 1.4, 1.5], "Ni from the precursor alone, with no sink for its carbon": [0, 0, 0, 0, 0.017, 0, 0], "Ni from the precursor alone, if its residues can form solids, and its carbon graphite, with no barrier": [0, 0, 0, 0.0057, 0.35, 2.0, 8.5], "C left in broken ligands by its first dose": [12, 12, 12, 12, 11, 7.1, 9.4], "at_125_°C_where_the_cycles_give_no_growth": {"left_on_each_nm2": {"O*": 11, "CN*": 4.8, "NiO(Me-amd)*": 0.64}}}, "RPBE": {"outcomes": {"50 to 200 °C": "no growth of Ni, with solid NiO favoured", "225 to 575 °C": "no growth of Ni", "600 to 650 °C": "etching"}, "°C": [100, 150, 200, 250, 300, 350, 400], "Ni in a cycle": [0, 0, 0, 0, 0, 0, 0], "Ni from the precursor alone, with no sink for its carbon": [0, 0, 0, 0, 0, 0, 0], "Ni from the precursor alone, if its residues can form solids, and its carbon graphite, with no barrier": [0, 0, 0, 0, 0, 0, 0], "C left in broken ligands by its first dose": [0, 0, 0, 0, 0, 0, 0], "at_400_°C_where_the_cycles_give_no_growth": {"left_on_each_nm2": {"O*": 5.2}}}, "rev-vdW-DF2, if every adsorbate crowds every other": {"50 to 175 °C": "no growth of Ni, with solid NiO favoured", "200 to 275 °C": "no growth of Ni, with solid C favoured", "300 to 325 °C": "self-limited growth, with solid C favoured", "350 to 375 °C": "no growth of Ni, with solid NiO favoured", "400 to 650 °C": "no growth of Ni"}}, "one_simulated_cycle": {"about": "Cycle 8 of rev-vdW-DF2's simulation at 275 °C, on each nm². Only the largest amounts are given.", "doses": [{"dose": "Ni(Me-amd)2", "gases_given_off_less_taken_up": {"H2(g)": 9.3, "CO(g)": 5.8, "Ni(Me-amd)2(g)": -1.5, "HCN(g)": 0.73, "CO2(g)": 0.032}, "left_after_its_purge": {"O*": 3.9, "CNC(CH3)NC*": 2.5, "C2*": 0.2, "CN*": 0.2, "CNC(CH2)NC*": 0.19, "CHC*": 0.17}}, {"dose": "O2", "gases_given_off_less_taken_up": {"O2(g)": -10, "CO2(g)": 6.0, "H2O(g)": 3.3, "HCN(g)": 0.78, "H2(g)": 0.23, "CH2CO(g)": 0.021}, "left_after_its_purge": {"O*": 9.5, "CN*": 4.7}}, {"dose": "CH3OH", "gases_given_off_less_taken_up": {"H2(g)": 27, "CH3OH(g)": -16, "CO(g)": 5.9, "HCN(g)": 4.6, "CO2(g)": 3.5, "H2O(g)": 2.0, "HCHO(g)": 0.5}, "left_after_its_purge": {"CO*": 5.8, "O*": 4.0, "CN*": 0.13}}]}, "simulated_window_up_to_400_°C": {"rev-vdW-DF2": "150 to 400 °C", "r²SCAN+rVV10": "300 to 400 °C", "optB88-vdW": "175 to 400 °C", "RPBE": "none", "agreement": "The functionals disagree on whether there is one.", "rev-vdW-DF2, if every adsorbate crowds every other": "none", "what the precursor's own deposition leaves of each window if its carbon can also become graphite with no barrier": {"rev-vdW-DF2": "150 to 275 °C", "r²SCAN+rVV10": "300 °C", "optB88-vdW": "175 to 300 °C"}, "caveat": "Within rev-vdW-DF2's window, a long dose of the precursor by itself favours solid C. It might go on decomposing on that solid, which the model can't show, so a real window may end far lower.", "solids_within_a_cycle": "At 275 °C rev-vdW-DF2 favours solid C after Ni(Me-amd)2, by 0.95 eV an atom; and NiO after O2, by 0.42 eV an atom; and C after CH3OH, by 0.61 eV an atom. The model keeps such atoms on top, for another dose to remove, so a real film may be less pure, or that solid.", "self-limited growth, without the window's other conditions": {"rev-vdW-DF2": "150 to 400 °C", "r²SCAN+rVV10": "300 to 400 °C", "optB88-vdW": "150 to 400 °C", "RPBE": "none"}}}